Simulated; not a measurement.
{"formula": "Hf4NbN5", "space_group": "I4/m", "property": "relaxed structure and formation energy", "method": {"name": "r²SCAN", "program": "dft", "known_error": "On compounds other than oxides and halides in our tests, it missed measured formation enthalpies by 0.06 eV per atom and volumes by 1.6% on average. Its competing phases and elements may have used any of our builds. Put on one zero, their energies agreed within 0.13 meV per atom in nine of ten, but about one magnetic run in fifty ended in another state."}, "notes": ["A learned potential took the relaxation's first steps, and DFT finished it. No distortion of lower symmetry was looked for, except any that an order of spins or orbitals brings, so the crystal may be unstable against one.", "The values with spin–orbit coupling rest on a further run, with no atom moved. All the others leave it out.", "The hull is built from a list of measured and predicted phases of these elements, in the same method. Most of those were relaxed by a learned potential and then loosely by DFT, which in a few left the potential's cell as it was.", "In our tests the cohesive energies of 22 transition metals missed by 0.4 eV per atom on average, and a compound carries its elements' errors in proportion.", "The states at the Fermi level are averaged over about 0.1 eV.", "A label such as N1 counts that element's sites, in the structure's order.", "The formation energy is relative to hcp Hf, bcc Nb and N₂ molecules.", "Our list of phases has no other structure of this formula, so none was compared."], "values": {"formation_energy_eV_per_atom": -1.755, "energy_above_hull_meV_per_atom": 47, "cohesive_energy_eV_per_atom": 7.34, "band_gap_eV": 0.0, "states_at_fermi_level_per_eV_per_atom": 0.22, "unenhanced_sommerfeld_coefficient_mJ_per_K2_per_mol_of_atoms": 0.53, "density_g_per_cm3": 12.72, "volume_Å3_per_atom": 11.45, "magnetic_order": "none", "formation_energy_with_spin_orbit_eV_per_atom": -1.75, "band_gap_with_spin_orbit_eV": 0.0, "states_at_fermi_level_with_spin_orbit_per_eV_per_atom": 0.22, "dimensions_of_bonding": 3, "is_polar": false, "nearest_neighbours_Å": {"Hf–N": 2.21, "Nb–N": 2.25}, "neighbours": {"Hf": "6 N at 2.21 to 2.27 Å, 9 Hf (2 at 3.11, 6 at 3.21 and 1 at 3.24 Å) and 3 Nb (1 at 3.14 and 2 at 3.20 Å) [HfN₆ octahedron, angles 87 to 95°]", "Nb": "6 N (2 at 2.25 and 4 at 2.32 Å) and 12 Hf (4 at 3.14 and 8 at 3.20 Å) [NbN₆ octahedron]", "N1": "2 Nb at 2.25 Å and 4 Hf at 2.27 Å", "N2": "5 Hf at 2.21 to 2.25 Å and 1 Nb at 2.32 Å"}, "lowest_mixture_of_other_formulas": [{"formula": "HfN", "space_group": "P6_3/mmc", "share_of_atoms": 0.8, "formation_energy_eV_per_atom": -1.918, "structure_is_from": "OQMD"}, {"formula": "NbN", "space_group": "P-62m", "share_of_atoms": 0.2, "formation_energy_eV_per_atom": -1.338, "structure_is_by_analogy": true}], "energy_above_that_mixture_meV_per_atom": 47}, "structure": {"cell": {"a": 7.131, "c": 4.502}, "sites": [["Hf", "8h", 0.2002, 0.3919, 0], ["Nb", "2a", 0, 0, 0], ["N", "2b", 0, 0, 0.5], ["N", "8h", 0.1015, 0.6907, 0]], "relaxed_in": "r²SCAN", "before_relaxation": {"source": "a calculated one from the Alexandria database", "space_group": "I4/m", "cell": {"a": 7.15, "c": 4.525}, "sites": [["Hf", "8h", 0.2003, 0.3929, 0], ["Nb", "2a", 0, 0, 0], ["N", "2b", 0, 0, 0.5], ["N", "8h", 0.1019, 0.6909, 0]]}}, "notes_on_the_results": {"notes": ["Through its 6 N, Hf shares edges with 9 Hf and 3 Nb, and corners with 5 Hf (Hf–N–Hf 175 to 180°) and 1 Nb. Through its 6 N, Nb shares edges with 12 Hf, and corners with 4 Hf and 2 Nb (Nb–N–Nb 180°).", "The HfN in the mixture lies 39 meV per atom below a measured form, which is in space group Fm-3m (COD 1539063).", "The relaxed crystal is itself among the listed phases, one from Alexandria.", "No lower state came from starting with parallel or opposed spins."]}, "run_times": {"relaxation_and_ground_state": ["The learned potential PET-MAD, first guess at the structure, which DFT may not use (10 atoms): 9 s on 4 vCPUs (Intel Xeon).", "r²SCAN single point, 8 runs: from 6 s (10 atoms, 360 k-points, light settings) to 41 s (20 atoms, 160 k-points, spin-polarised, light settings) on 4 vCPUs, summing to 2.4 min.", "r²SCAN single point, 2 runs (20 atoms, spin-polarised, light settings): 11 s (160 k-points) and 64 s (180 k-points) on 16 vCPUs.", "r²SCAN relaxation (10 atoms, 320 k-points, 7 steps): 17 s on 4 vCPUs (Intel Xeon 6975P-C).", "r²SCAN single point with band energies (10 atoms, 384 k-points, bands at 282 k-points): 39 s on 4 vCPUs (Intel Xeon Platinum 8488C).", "r²SCAN single point with density of states (10 atoms, 192 k-points, 1,536-point k-mesh for the density of states): 5 s on 16 vCPUs (AMD EPYC).", "r²SCAN+SOC single point with density of states (10 atoms, 192 k-points, 1,536-point k-mesh for the density of states): 59 s on 4 vCPUs (Intel Xeon 6975P-C).", "Together these used 39 vCPU-minutes."]}}